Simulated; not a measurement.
{"material": "amorphous Sc₀.₉Hf₀.₁O₁.₅₅ on Si", "family": "amorphous insulators on silicon, germanium and other cubic channels", "design": {"channel": "Si", "host": "Sc", "guest": "Hf", "share": 0.1, "nitrogen": 0}, "what": "one cell of amorphous Sc₀.₉Hf₀.₁O₁.₅₅", "formula": "Hf4Sc36O62", "method": "Quenched from the melt with the learned potential PET-MAD, which also gave the vibrations, and relaxed with its cell in r²SCAN (our DFT code). The gap with vibrations is from one snapshot, so its difference from the gap at rest is noisy. A gap is at Γ. It passes over one filled level for every 20 anions, and up to as many empty ones that are spread over fewer than ten atoms. Our DFT code is version 0.2.0, and VASP is version 6.6.1, in our patched build r10. PET-MAD gives forces in two ways, as the gradient of its energy and by a quicker direct prediction, which needn't agree with it. This cell was quenched with the gradient, and the glasses in the method's own check against measurements with the direct forces. The optical permittivity is from r²SCAN in VASP.", "check_against_measurements": {"summary": "This method failed its check, against internal photoemission from one group on 12 channels and photoemission from seven groups on silicon. Between channels, a change in the insulator's conduction edge over the channel's valence edge was 0.68 eV off (root mean square), where 0.5 was allowed and predicting no change gives 0.70. A change of insulator was 0.69 eV off for electrons, against 0.64, and 0.87 for holes, against 0.92. Without silica, both were about twice as far off as predicting no change. Against internal photoemission, the conduction edges of insulators other than silica lay 0.5 eV too low on silicon, on average, and 0.5 eV too high on germanium. Barriers for holes were 0.7 eV too high on average, and Al₂O₃'s and HfO₂'s on silicon 0.9 to 2.3 eV too high. Nine of the alloy channels weren't compared, SiGe among them. The channel's gap, which the barrier for electrons subtracts, is unchecked, as are the density, the permittivity and the bonds.", "properties": {}}, "caveats": ["By our own rule, a cell is partly crystallised if its cations' strongest Bragg peak is over half a perfect crystal's. Glassy ones have 0.15 to 0.4 of it, and some lie between.", "The hybrid's gaps of these glasses can miss those of real films by about 2 eV either way. Silica's is 9.9 eV against a measured 8.9 (Afanas'ev and Stesmans, 2000)."], "quench_ps": 14.4, "partly_crystallised": false, "density_g_cm3": 4.385, "optical_permittivity_zz": 4.244, "gap_ev": {"r2scan": 4.471, "hse06": 5.691, "dielectric_dependent_pbe0": 6.312, "dielectric_dependent_pbe0_with_vibrations": 6.181}, "cations": {"Hf": {"anions_around": 6.5, "median_bond_angstrom": 2.069}, "Sc": {"anions_around": 5.944, "median_bond_angstrom": 2.117}}, "largest_force_left_ev_angstrom": 0.057, "structure_from_learned_potential": {"lattice_angstrom": [[10.817, 0.0, 0.0], [0.0, 10.817, 0.0], [0.0, 0.0, 10.817]], "sites_fractional": [["O", 0.4239, 0.8905, 0.6901], ["O", 0.316, 0.4239, 0.981], ["Sc", 0.046, 0.6258, 0.1874], ["O", 0.6803, 0.5367, 0.459], ["Sc", 0.7985, 0.6288, 0.3238], ["Sc", 0.783, 0.9982, 0.8423], ["O", 0.3971, 0.3672, 0.7113], ["Sc", 0.73, 0.2835, 0.843], ["O", 0.9487, 0.5281, 0.3289], ["O", 0.6057, 0.2812, 0.2359], ["Sc", 0.9747, 0.4305, 0.8793], ["O", 0.5653, 0.467, 0.968], ["Sc", 0.6838, 0.8353, 0.105], ["O", 0.7662, 0.7429, 0.5246], ["O", 0.6169, 0.7038, 0.9967], ["Sc", 0.4082, 0.2165, 0.3554], ["Sc", 0.4951, 0.0451, 0.9923], ["Sc", 0.4135, 0.9599, 0.5252], ["O", 0.4743, 0.7401, 0.2072], ["Sc", 0.8044, 0.6895, 0.7016], ["O", 0.6146, 0.941, 0.8931], ["Sc", 0.7782, 0.4326, 0.5874], ["Sc", 0.5681, 0.4552, 0.3252], ["Hf", 0.1425, 0.8665, 0.4331], ["O", 0.6049, 0.2089, 0.9917], ["O", 0.4348, 0.5715, 0.4078], ["O", 0.9124, 0.5529, 0.6304], ["O", 0.0291, 0.2366, 0.5136], ["O", 0.4204, 0.5986, 0.6383], ["O", 0.5037, 0.3305, 0.4729], ["Sc", 0.5045, 0.8022, 0.8284], ["O", 0.8458, 0.1421, 0.9435], ["O", 0.7934, 0.0464, 0.4887], ["Sc", 0.2139, 0.5981, 0.9163], ["O", 0.1748, 0.1792, 0.7412], ["O", 0.6411, 0.3965, 0.7131], ["O", 0.8663, 0.656, 0.1157], ["O", 0.1476, 0.9668, 0.866], ["O", 0.7693, 0.2846, 0.4884], ["O", 0.8197, 0.3754, 0.0002], ["Sc", 0.088, 0.4028, 0.3866], ["Sc", 0.933, 0.9542, 0.1728], ["Sc", 0.5313, 0.2474, 0.6396], ["Hf", 0.4613, 0.6161, 0.0633], ["O", 0.1011, 0.7209, 0.8242], ["O", 0.8817, 0.3234, 0.7409], ["O", 0.3891, 0.1264, 0.6186], ["Sc", 0.8735, 0.1691, 0.6057], ["O", 0.9469, 0.0513, 0.736], ["Sc", 0.0382, 0.1244, 0.8961], ["Sc", 0.7006, 0.163, 0.367], ["O", 0.3731, 0.1641, 0.9], ["O", 0.1441, 0.4752, 0.7836], ["O", 0.5709, 0.9741, 0.1473], ["O", 0.4013, 0.6452, 0.8821], ["O", 0.2627, 0.3078, 0.4517], ["O", 0.3225, 0.8319, 0.4071], ["O", 0.3284, 0.2326, 0.1786], ["Sc", 0.1795, 0.3785, 0.1112], ["Sc", 0.5564, 0.6722, 0.5335], ["O", 0.8745, 0.8331, 0.7885], ["O", 0.1327, 0.7258, 0.3183], ["O", 0.0882, 0.2725, 0.2397], ["Hf", 0.1919, 0.1661, 0.5554], ["O", 0.5269, 0.0725, 0.3909], ["O", 0.1743, 0.5228, 0.5128], ["Sc", 0.261, 0.314, 0.8351], ["O", 0.3022, 0.9718, 0.1649], ["Sc", 0.758, 0.2219, 0.0983], ["Sc", 0.5052, 0.517, 0.7807], ["O", 0.1863, 0.4998, 0.2524], ["Sc", 0.3068, 0.6506, 0.2938], ["O", 0.0966, 0.2908, 0.9516], ["O", 0.273, 0.0781, 0.3935], ["O", 0.3761, 0.909, 0.9276], ["O", 0.6217, 0.6749, 0.7255], ["Sc", 0.7274, 0.8891, 0.4351], ["O", 0.055, 0.9848, 0.3192], ["O", 0.0729, 0.0521, 0.0796], ["Sc", 0.7416, 0.5454, 0.0283], ["O", 0.5492, 0.8426, 0.4511], ["Sc", 0.3496, 0.4615, 0.5379], ["O", 0.276, 0.6826, 0.0843], ["O", 0.0735, 0.5253, 0.0246], ["O", 0.8125, 0.1038, 0.2261], ["O", 0.0534, 0.7763, 0.5709], ["O", 0.0522, 0.8042, 0.0911], ["Sc", 0.4481, 0.9094, 0.2694], ["Sc", 0.3103, 0.0259, 0.7816], ["Sc", 0.213, 0.8812, 0.0306], ["Sc", 0.0513, 0.8888, 0.7223], ["O", 0.8333, 0.9, 0.0179], ["Hf", 0.1752, 0.1085, 0.2262], ["O", 0.7888, 0.8285, 0.2704], ["O", 0.8533, 0.5907, 0.8734], ["O", 0.689, 0.1454, 0.7241], ["O", 0.6775, 0.549, 0.2096], ["Sc", 0.9368, 0.7438, 0.9557], ["Sc", 0.0864, 0.6025, 0.6473], ["O", 0.1862, 0.975, 0.5972], ["Sc", 0.4689, 0.3283, 0.0677], ["O", 0.4373, 0.4754, 0.1859]]}, "structure_after_r2scan": {"lattice_angstrom": [[10.668, 0.346, -0.009], [0.346, 10.997, 0.255], [-0.009, 0.255, 10.747]], "sites_fractional": [["O", 0.4309, 0.8884, 0.685], ["O", 0.315, 0.4161, 0.9781], ["Sc", 0.0387, 0.6307, 0.1889], ["O", 0.6686, 0.5548, 0.4701], ["Sc", 0.7907, 0.641, 0.3437], ["Sc", 0.7823, 0.0015, 0.8431], ["O", 0.3967, 0.3631, 0.7136], ["Sc", 0.7285, 0.285, 0.8477], ["O", 0.9434, 0.5351, 0.3335], ["O", 0.6113, 0.2895, 0.2366], ["Sc", 0.9704, 0.4357, 0.869], ["O", 0.5681, 0.4707, 0.9734], ["Sc", 0.7024, 0.8251, 0.1022], ["O", 0.7932, 0.7523, 0.5123], ["O", 0.6159, 0.7078, 0.9948], ["Sc", 0.4135, 0.2204, 0.3552], ["Sc", 0.4923, 0.0394, 0.9993], ["Sc", 0.4275, 0.9712, 0.5197], ["O", 0.4596, 0.7254, 0.2111], ["Sc", 0.796, 0.6959, 0.6935], ["O", 0.6131, 0.9447, 0.8901], ["Sc", 0.7735, 0.4382, 0.595], ["Sc", 0.5726, 0.4612, 0.3325], ["Hf", 0.1532, 0.8578, 0.4359], ["O", 0.6004, 0.2067, 0.9973], ["O", 0.4259, 0.5671, 0.412], ["O", 0.9095, 0.5514, 0.6404], ["O", 0.026, 0.2433, 0.5104], ["O", 0.3898, 0.5957, 0.64], ["O", 0.5007, 0.3345, 0.4731], ["Sc", 0.5124, 0.8019, 0.8334], ["O", 0.8455, 0.142, 0.946], ["O", 0.8075, 0.0505, 0.4954], ["Sc", 0.214, 0.5934, 0.914], ["O", 0.1708, 0.1807, 0.7383], ["O", 0.635, 0.3967, 0.7145], ["O", 0.8568, 0.6674, 0.1074], ["O", 0.1488, 0.9619, 0.8629], ["O", 0.7636, 0.2964, 0.4924], ["O", 0.8191, 0.3742, 0.9994], ["Sc", 0.0825, 0.3977, 0.3861], ["Sc", 0.9403, 0.9527, 0.1691], ["Sc", 0.5326, 0.2437, 0.6404], ["Hf", 0.4652, 0.6172, 0.0613], ["O", 0.0973, 0.721, 0.824], ["O", 0.8805, 0.323, 0.743], ["O", 0.389, 0.1268, 0.6207], ["Sc", 0.8749, 0.173, 0.6082], ["O", 0.9467, 0.052, 0.7415], ["Sc", 0.0376, 0.1267, 0.8936], ["Sc", 0.711, 0.1729, 0.3744], ["O", 0.3674, 0.1509, 0.8952], ["O", 0.1436, 0.4758, 0.7833], ["O", 0.5749, 0.9552, 0.1552], ["O", 0.4008, 0.6483, 0.8806], ["O", 0.2617, 0.3045, 0.4491], ["O", 0.3373, 0.8256, 0.4314], ["O", 0.3361, 0.2301, 0.1752], ["Sc", 0.171, 0.3754, 0.1058], ["Sc", 0.5112, 0.6834, 0.5299], ["O", 0.866, 0.8352, 0.779], ["O", 0.1408, 0.7257, 0.316], ["O", 0.0893, 0.269, 0.2385], ["Hf", 0.192, 0.1634, 0.5536], ["O", 0.5493, 0.0895, 0.415], ["O", 0.1633, 0.5129, 0.5071], ["Sc", 0.2596, 0.3071, 0.8349], ["O", 0.3065, 0.9663, 0.1611], ["Sc", 0.7593, 0.2196, 0.0996], ["Sc", 0.4962, 0.5177, 0.7783], ["O", 0.1769, 0.4931, 0.2457], ["Sc", 0.3011, 0.626, 0.2797], ["O", 0.0942, 0.2909, 0.9499], ["O", 0.2909, 0.078, 0.3902], ["O", 0.3812, 0.9028, 0.9318], ["O", 0.6088, 0.6713, 0.7108], ["Sc", 0.7392, 0.9028, 0.4276], ["O", 0.0676, 0.9838, 0.3167], ["O", 0.078, 0.0503, 0.0767], ["Sc", 0.7452, 0.5455, 0.0324], ["O", 0.5619, 0.8485, 0.4385], ["Sc", 0.3428, 0.4528, 0.5396], ["O", 0.2716, 0.6752, 0.0788], ["O", 0.0652, 0.5313, 0.0213], ["O", 0.8151, 0.0988, 0.2303], ["O", 0.0618, 0.776, 0.5731], ["O", 0.0502, 0.8028, 0.0887], ["Sc", 0.4482, 0.886, 0.2696], ["Sc", 0.3121, 0.0206, 0.7806], ["Sc", 0.2135, 0.8768, 0.0309], ["Sc", 0.0511, 0.8889, 0.7204], ["O", 0.8381, 0.9047, 0.0121], ["Hf", 0.1816, 0.1039, 0.2235], ["O", 0.806, 0.8307, 0.2695], ["O", 0.8473, 0.5958, 0.8726], ["O", 0.6919, 0.1518, 0.7273], ["O", 0.6768, 0.5598, 0.2158], ["Sc", 0.938, 0.7409, 0.9469], ["Sc", 0.0849, 0.6003, 0.6415], ["O", 0.179, 0.9784, 0.5921], ["Sc", 0.4733, 0.3328, 0.0771], ["O", 0.4339, 0.479, 0.1916]]}, "run_times": ["r²SCAN and HSE06 on the channel's crystal in our DFT code (8 atoms): 26 s on 16 vCPUs (Intel Xeon).", "melt and quench of the insulator on the channel with PET-MAD, 10 runs (224 atoms): 501 to 1,150 s each on 16 vCPUs (AMD EPYC, Intel Xeon).", "r²SCAN relaxation of the stack in our DFT code, 10 runs (224 atoms): 119 to 291 s each on 16 vCPUs (AMD EPYC, Intel Xeon).", "melt, quench and vibrations of the glass with PET-MAD, on its energy's gradient, 6 runs (102 atoms): 3,216 to 3,422 s each on 4 vCPUs (AMD EPYC).", "r²SCAN relaxation of the glass in our DFT code, 6 runs (102 atoms): 99 to 364 s each on 16 vCPUs (AMD EPYC, Intel Xeon).", "levels of the glass in our DFT code, once with HSE06 and twice with dielectric-dependent PBE0, 6 runs (102 atoms): 212 to 529 s each on 16 vCPUs (AMD EPYC, Intel Xeon)."]}